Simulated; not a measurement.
{"formula": "AlSb", "space_group": "F-43m", "property": "a dopant's or impurity's charge states, levels and formation energy", "of": {"defect": "Na on Al's site"}, "series": ["Guests on Al's site in AlSb (F-43m)", "Na on Al's site in different crystals"], "results": {"r²SCAN+rVV10": {"method": {"name": "r²SCAN+rVV10 supercell at one k-point, searched from several starting structures in PBEsol, corrected for its size, and set against HSE06's band edges, with the energies of the states that are stable or nearly so from a larger supercell of 128 atoms", "program": "VASP 6.6.1 for the supercells and the alignment of the band edges, and our DFT code for the host's permittivities, gap in HSE06 and competing phases, with our own scripts for the search, the relaxations and the size correction", "known_error": "As it's run here, against 16 measured levels of s and p elements on a site (12 in Si or Ge), this method was 0.09 eV off on average, or 7% of the gap (34% at worst), where guessing mid-gap is 31% off. That passed our mark. It gave no value for 2 more. The tests of the method as it's run here weren't blind: the calculation, and our rules for which values count, were refined after results on those cases had been seen, though nothing was fitted to them. Formation energies were checked only for 8 interstitial 3d metals in Si, and were 0.43 eV (16%) from measured ones on average, and mostly too low.", "formation_energies": "They are VASP's, all raised by 0.06 eV, which is our DFT code's difference from it on single points at a charge of −1, each with its own elements. That is because VASP's PAW files here are lighter."}, "values": {"host_band_gap_in_HSE06_eV": 1.76, "stable_charges": [0, -1, -2], "further_charges_may_be_stable": true, "transition_levels": [{"charges": "0/-1", "above_valence_band_eV": null, "below_conduction_band_eV": null}, {"charges": "-1/-2", "above_valence_band_eV": 0.9, "below_conduction_band_eV": 0.86}], "formation_energy_with_fermi_level_at_valence_band_top_eV": {"+1": 2.39, "0": null, "-1": 2.83, "-2": 3.73}, "formation_energy_with_fermi_level_in_mid_gap_eV": 1.95, "growth_for_these_energies": {"favours_the_defect": "most", "chemical_potentials_from_elements_at_0_K_eV": {"Na": -0.88, "Al": -0.48}, "in_equilibrium_with": ["elemental Sb", "solid Na₇Al₂Sb₅ from the Materials Project"]}, "unpaired_electrons": {"0": 0, "-1": 1, "-2": 0}, "capture_of_a_carrier": {"charge_before": -2, "captures": "hole", "zero_phonon_line_eV": 0.9, "mean_phonon_energy_meV": null, "huang_rhys_factor": null, "classical_barrier_to_nonradiative_capture_eV": 0.7, "emission_width_at_300_K_eV": null}}, "bader_charges": {"method": "Bader's partition of r²SCAN+rVV10's density in our DFT code, on VASP's structures and spins, in units of e. They are usually much smaller than formal charges.", "by_the_cell's_charge": {"0": {"guest": 0.81, "atom_that_it_replaces": 1.84, "nearest_neighbours": [{"element": "Sb", "count": 4, "mean_charge": -1.63, "in_the_perfect_crystal": -1.84}]}, "−1": {"guest": 0.78, "atom_that_it_replaces": 1.84, "nearest_neighbours": [{"element": "Sb", "count": 4, "mean_charge": -1.73, "in_the_perfect_crystal": -1.84}]}, "−2": {"atom_that_it_replaces": 1.84, "nearest_neighbours": [{"element": "Sb", "count": 4, "mean_charge": -1.84, "in_the_perfect_crystal": -1.84}]}}}, "second_code": {"method": "Our DFT code repeated the stable states in r²SCAN+rVV10 as single points on VASP's structures and spins, with its own PAW files and its own energies of the elements. It then searched each for a lower electronic state, with the spin free and the atoms held. The structures, the band edges, any change in a larger supercell and any hydrogen-like estimate are taken from the first calculation, so those aren't checked.", "levels_above_valence_band": {"(−1/−2)": {"VASP_eV": 0.9, "dft_eV": 0.9, "difference_as_percent_of_the_gap": -0.3}}, "formation_energy_from_the_elements_in_mid_gap": {"VASP_eV": 1.49, "dft_eV": 1.55, "difference_as_percent": 4.0}, "search_by_charge": {"0": "It found no state more than 0.05 eV lower.", "−1": "It found no state more than 0.05 eV lower.", "−2": "It found no state more than 0.05 eV lower."}}}, "HSE06": {"method": {"name": "HSE06 supercell at one k-point, with the atoms relaxed from where r²SCAN+rVV10 left them after a search in PBEsol, and also from where the other hybrid did, and corrected for its size, with r²SCAN+rVV10's changes of energy in a larger supercell of 128 atoms", "program": "Our DFT code, after the semilocal runs in VASP 6.6.1, with our own scripts for the search, the relaxations and the size correction", "known_error": "As it's run here, against 18 measured levels of s and p elements on a site (13 in Si or Ge), this method was 0.08 eV off on average, or 9% of the gap (36% at worst), and mostly too high, where guessing mid-gap is 32% off. That passed our mark. The tests of the method as it's run here weren't blind: the calculation, and our rules for which values count, were refined after results on those cases had been seen, though nothing was fitted to them."}, "values": {"host_band_gap_eV": 1.76, "stable_charges": [0, -1, -2], "further_charges_may_be_stable": true, "transition_levels": [{"charges": "0/-1", "above_valence_band_eV": 0.35, "below_conduction_band_eV": 1.4}, {"charges": "-1/-2", "below_conduction_band_eV": 1.04}]}}, "DD-RSH-CAM": {"method": {"name": "DD-RSH-CAM supercell at one k-point, with the atoms relaxed from where r²SCAN+rVV10 left them after a search in PBEsol, and also from where the other hybrid did, and corrected for its size, with r²SCAN+rVV10's changes of energy in a larger supercell of 128 atoms", "program": "Our DFT code, after the semilocal runs in VASP 6.6.1, with our own scripts for the search, the relaxations and the size correction", "known_error": "As it's run here, against 16 measured levels of s and p elements on a site (13 in Si or Ge), this method was 0.10 eV off on average, or 10% of the gap (42% at worst), and mostly too high, where guessing mid-gap is 31% off. That passed our mark. It gave no value for 2 more. The tests of the method as it's run here weren't blind: the calculation, and our rules for which values count, were refined after results on those cases had been seen, though nothing was fitted to them."}, "values": {"host_band_gap_eV": 1.79, "stable_charges": [0, -1, -2], "further_charges_may_be_stable": true, "transition_levels": [{"charges": "0/-1", "above_valence_band_eV": 0.44, "below_conduction_band_eV": 1.36}, {"charges": "-1/-2", "above_valence_band_eV": 0.81, "below_conduction_band_eV": 0.98}], "capture_of_a_carrier": {"charge_before": -1, "captures": "electron", "zero_phonon_line_eV": 0.98, "mean_phonon_energy_meV": 28, "huang_rhys_factor": null}}}}, "formation_energy_from_the_elements_in_mid_gap": {"about": "The guest comes from its element at 0 K, and any atom that it replaces returns to its own, so no compound limits their chemical potentials. The Fermi level is in the middle of HSE06's gap, and each method has its own lowest charge there. The elements have r²SCAN's structures and magnetic orders in each method, but for weak moments and moves worth under 0.05 eV, and any change that r²SCAN found in a larger supercell is added in each. Unless it's noted otherwise, the r²SCAN and rev-vdW-DF2 values are VASP's, shifted by our DFT code's difference from it on single points in r²SCAN. The HSE06 value comes from the same code and supercells as its levels, with no dispersion forces. The rev-vdW-DF2 value comes from single points in VASP on r²SCAN's structures and spins, at each charge within 0.5 eV of the lowest in r²SCAN. HSE06's and rev-vdW-DF2's formation energies haven't been checked against measurements. The charge in mid-gap is −1 in r²SCAN+rVV10, −2 in HSE06, −1 in rev-vdW-DF2.", "r²SCAN+rVV10": {"program": "VASP, shifted towards our DFT code", "charge": -1, "energy_eV": 1.55}, "HSE06": {"program": "our DFT code", "charge": -2, "energy_eV": 1.63, "by_charge_with_fermi_level_at_valence_band_top_eV": {"0": 2.32, "−1": 2.67, "−2": 3.39}}, "rev-vdW-DF2": {"program": "VASP, shifted towards our DFT code", "charge": -1, "energy_eV": 1.51}, "agreement": {"on_the_sign": "they agree", "spread_eV": 0.12, "spread_as_percent_of_the_mean_size": 8}}, "explaining_quantities": {"about": "These are for the first supercell, and the charges that came out stable, except those whose energy is only an estimate. Each functional relaxes from the last one's structure, and stops once it's predicted to gain under 8 meV more (16 in r²SCAN, after its first step), so distances may be a few hundredths of an Å off its own minimum, or still the last one's. One k-point can split bonds that should be equal, by as much as 6% for a soft centre in a narrow gap, and so a splitting of that size doesn't show a real distortion. A guest's move off its site may be false too. Orbitals are Kohn–Sham ones at the supercell's one k-point, which misses the band edges, and count from that functional's own valence-band top with no correction for the cell's charge, so they aren't transition levels. The nearest atoms needn't all be bonded.", "host_band_edges_on_r²SCAN+rVV10's_structure_with_the_mean_potentials_aligned": {"r²SCAN+rVV10": {"valence_band_top_eV": 0.0, "conduction_band_bottom_eV": 1.42}, "HSE06": {"conduction_band_bottom_eV": 1.49}}, "host_static_permittivity_in_r²SCAN_principal_values": [11.5, 11.5, 11.5], "r²SCAN+rVV10": {"moments_and_shares": "within VASP's atomic spheres", "nearest_atoms_of_the_replaced_atom_Å": {"Sb": [2.67, 2.67, 2.67, 2.67]}, "by_charge": {"0": {"is_settled": false, "nearest_atoms_Å": {"Sb": [2.93, 2.93, 3.04, 3.05]}, "guest_off_its_site_Å": 1.11, "the_cell's_moment_μB": 0, "highest_filled_orbital": {"eV": 0.01, "percent_on_the_guest": 1}, "lowest_empty_orbital": {"eV": 0.56, "percent_on_the_guest": 2}}, "-1": {"nearest_atoms_Å": {"Sb": [2.81, 2.81, 2.91, 2.93]}, "guest_off_its_site_Å": 0.76, "largest_move_of_a_host_atom_Å": 0.51, "the_cell's_moment_μB": 1, "moment_on_the_guest_μB": 0.01, "highest_filled_orbital": {"percent_on_the_guest": 2}, "lowest_empty_orbital": {"eV": 0.62, "percent_on_the_guest": 3}}, "-2": {"nearest_atoms_Å": {"Sb": [2.74, 2.74, 2.75, 2.97]}, "largest_move_of_a_host_atom_Å": 0.33, "the_cell's_moment_μB": 0, "highest_filled_orbital": {"eV": 0.4, "percent_on_the_guest": 2}, "lowest_empty_orbital": {"eV": 1.79, "percent_on_the_guest": 0}}}}, "HSE06": {"moments_and_shares": "Hirshfeld's and Voronoi's, in our DFT code", "nearest_atoms_of_the_replaced_atom_Å": {"Sb": [2.67, 2.67, 2.67, 2.67]}, "by_charge": {"+1": {"is_settled": false, "nearest_atoms_Å": {"Sb": [2.99, 2.99, 3.09, 3.12]}, "guest_off_its_site_Å": 1.04, "largest_move_of_a_host_atom_Å": 0.76, "the_cell's_moment_μB": 1, "moment_on_the_guest_μB": 0.04, "highest_filled_orbital": {"eV": -0.15, "percent_on_the_guest": 5}, "lowest_empty_orbital": {"eV": 0.37, "percent_on_the_guest": 6}}, "0": {"nearest_atoms_Å": {"Sb": [2.96, 2.96, 3.03, 3.04]}, "guest_off_its_site_Å": 1.06, "largest_move_of_a_host_atom_Å": 0.74, "the_cell's_moment_μB": 0, "highest_filled_orbital": {"eV": 0.01, "percent_on_the_guest": 6}, "lowest_empty_orbital": {"eV": 0.84, "percent_on_the_guest": 8}}, "-1": {"nearest_atoms_Å": {"Sb": [2.82, 2.83, 2.88, 2.89]}, "guest_off_its_site_Å": 0.6, "largest_move_of_a_host_atom_Å": 0.61, "the_cell's_moment_μB": 1, "moment_on_the_guest_μB": 0.05, "highest_filled_orbital": {"eV": 0.17, "percent_on_the_guest": 8}, "lowest_empty_orbital": {"eV": 0.84, "percent_on_the_guest": 8}}, "-2": {"nearest_atoms_Å": {"Sb": [2.79, 2.79, 2.8, 2.82]}, "guest_off_its_site_Å": 0.19, "largest_move_of_a_host_atom_Å": 0.2, "the_cell's_moment_μB": 0, "highest_filled_orbital": {"eV": 0.33, "percent_on_the_guest": 7}, "lowest_empty_orbital": {"eV": 2.13, "percent_on_the_guest": 0}}}}, "DD-RSH-CAM": {"moments_and_shares": "Hirshfeld's and Voronoi's, in our DFT code", "nearest_atoms_of_the_replaced_atom_Å": {"Sb": [2.67, 2.67, 2.67, 2.67]}, "by_charge": {"+1": {"is_settled": false, "nearest_atoms_Å": {"Sb": [2.98, 2.98, 3.08, 3.11]}, "guest_off_its_site_Å": 1.05, "largest_move_of_a_host_atom_Å": 0.75, "the_cell's_moment_μB": 1, "moment_on_the_guest_μB": 0.04, "highest_filled_orbital": {"percent_on_the_guest": 5}, "lowest_empty_orbital": {"eV": 0.47, "percent_on_the_guest": 6}}, "0": {"nearest_atoms_Å": {"Sb": [2.95, 2.95, 3.02, 3.03]}, "guest_off_its_site_Å": 1.08, "largest_move_of_a_host_atom_Å": 0.73, "the_cell's_moment_μB": 0, "highest_filled_orbital": {"eV": 0.0, "percent_on_the_guest": 6}, "lowest_empty_orbital": {"eV": 0.94, "percent_on_the_guest": 8}}, "-1": {"no_atom_moved_in_this_functional": true, "nearest_atoms_Å": {"Sb": [2.81, 2.81, 2.87, 2.88]}, "guest_off_its_site_Å": 0.62, "largest_move_of_a_host_atom_Å": 0.59, "the_cell's_moment_μB": 1, "moment_on_the_guest_μB": 0.05, "highest_filled_orbital": {"percent_on_the_guest": 5}, "lowest_empty_orbital": {"eV": 0.92, "percent_on_the_guest": 8}}, "-2": {"nearest_atoms_Å": {"Sb": [2.74, 2.74, 2.75, 2.95]}, "largest_move_of_a_host_atom_Å": 0.3, "the_cell's_moment_μB": 0, "highest_filled_orbital": {"eV": 0.35, "percent_on_the_guest": 7}, "lowest_empty_orbital": {"eV": 2.17, "percent_on_the_guest": 1}}}}}, "structure": {"host": {"relaxed_in": "r²SCAN+rVV10", "relaxed_by": "our DFT code", "cell": {"a": 6.158}, "sites": [["Al", "4a", 0, 0, 0], ["Sb", "4c", 0.25, 0.25, 0.25]], "starting_structure": "a measured one from the Crystallography Open Database"}, "defect_in_r²SCAN+rVV10": {"supercell_vectors_Å": [[9.237, 0.0, -9.237], [0.0, 9.237, -9.237], [9.237, 9.237, 0.0]], "the_16_nearest_atoms_from_the_guest_by_charge_Å": {"0, not settled": [["Sb", -2.0, -0.64, 2.04], ["Sb", 2.04, -0.64, -2.0], ["Sb", -1.34, 2.38, -1.34], ["Sb", 1.36, 2.36, 1.37], ["Al", 0.08, -1.97, -3.21], ["Al", -3.21, -1.97, 0.08], ["Al", 3.25, -1.97, -0.04], ["Al", -0.05, -1.97, 3.25], ["Sb", -1.47, -3.34, -1.47], ["Sb", 1.5, -3.33, 1.51], ["Al", -3.01, 1.19, -3.01], ["Al", 3.04, 1.18, 3.04], ["Al", 3.22, 1.36, -3.17], ["Al", -3.18, 1.35, 3.22], ["Sb", -1.52, -0.39, -4.61], ["Sb", -4.62, -0.39, -1.52]], "-1": [["Sb", -1.81, -1.02, 1.89], ["Sb", 1.89, -1.02, -1.81], ["Sb", -1.38, 2.16, -1.37], ["Sb", 1.43, 2.12, 1.44], ["Al", 0.07, -2.37, -3.13], ["Al", -3.14, -2.37, 0.08], ["Al", 3.21, -2.37, 0.02], ["Al", 0.01, -2.36, 3.22], ["Al", -3.0, 0.84, -2.98], ["Sb", -1.49, -3.8, -1.48], ["Sb", 1.56, -3.8, 1.57], ["Al", 3.06, 0.83, 3.07], ["Al", 3.17, 0.85, -3.08], ["Al", -3.1, 0.85, 3.17], ["Al", -0.01, 3.76, -2.94], ["Al", -2.95, 3.76, 0.0]], "-2": [["Sb", -1.3, -1.26, 2.05], ["Sb", 2.06, -1.25, -1.3], ["Sb", -1.26, 2.08, -1.29], ["Sb", 1.7, 1.77, 1.68], ["Al", -2.74, -2.71, 0.43], ["Al", 0.46, -2.71, -2.76], ["Al", -2.73, 0.48, -2.75], ["Al", 0.33, -2.71, 3.45], ["Al", 3.47, -2.71, 0.31], ["Al", -2.73, 0.36, 3.46], ["Al", -2.72, 3.49, 0.32], ["Al", 3.47, 0.36, -2.75], ["Al", 0.34, 3.49, -2.74], ["Sb", -1.15, -4.17, -1.17], ["Sb", -4.21, -1.13, -1.17], ["Sb", -1.15, -1.13, -4.23]]}}}, "notes": {"on all the methods": ["Charges from +2 to −2 were calculated, in a supercell of 54 atoms whose images lie 13.1 Å apart. There, at one mean-value k-point, away from Γ, VASP relaxed 51 defect structures with PBEsol, and then, with r²SCAN+rVV10, the best at each charge that the defect held. A relaxation stops, often at its first step in the second functional, once it is predicted to gain under 4 meV more in the first or 8 meV in the second (16 after its first step), and that gain is counted. One that runs out of steps may have up to 50 meV left. The size correction (after Kumagai and Oba) uses a static permittivity of 11.5. Of the structures in PBEsol, 24 began from random distortions, at charges of +1, 0, −1 and −2. Where PBEsol left other forms near the best there, the lowest few were relaxed in r²SCAN+rVV10 too. Last, nine in PBEsol began from the best structure of a nearby charge. That stage found no clearly lower state that is counted. Since the first supercell's size can decide between close structures, seven more of them, at charges of 0, −1 and −2, were relaxed in r²SCAN+rVV10 in a larger one too. No clearly lower state came of that.", "This Na has no valence electron left to give once the defect's charge is −2, so at 0 the further holes are on the host's atoms.", "Only the nearest neighbours are listed, so longer bonds may be left out.", "Every value leaves out spin–orbit coupling, which in r²SCAN+rVV10 narrows the host's gap by 0.21 eV (14%).", "The host was relaxed with its symmetry kept. On a coarser k-mesh that both codes took, VASP's gap with the supercell's PAW files differs from our DFT code's in HSE06 by +0.052 eV (+3.0%), and in DD-RSH-CAM by +0.204 eV (+11.4%). The conduction-band bottom is set by our DFT code's gap, so depths below it from VASP's cells would change by as much against VASP's own.", "DD-RSH-CAM's share of exact exchange comes from the electronic permittivity in r²SCAN, and wasn't made self-consistent. Fitted to the screening in the random-phase approximation on r²SCAN's bands, its inverse range is 1.14 Å⁻¹.", "The search can still miss a lower structure. In 91 settled defects of a random sample, twelve further random starting structures at each charge that they held lowered the least energy at some Fermi level by over 0.1 eV in 11, in r²SCAN's first supercell. The median of those falls was 0.4 eV (17% of the gap), and the largest 1.9 eV. Counting unstable charges too, 27 of 424 states fell by over 0.1 eV. This record's values include no such further random structures.", "These energies rest on one k-point, even in the larger supercell. ", "To scale any error here, 0.1 eV is 5.7% of this crystal's gap in HSE06. The tests and other runs of ours that the methods' notes cite mostly used earlier builds of the programs."], "on r²SCAN+rVV10": ["Aligned by the mean electrostatic potential, HSE06's valence-band top lies 0.26 eV below r²SCAN+rVV10's, and its conduction-band bottom 0.07 eV above r²SCAN+rVV10's, whose gap is 1.42 eV with the supercell's settings. Unless it is said below, a deep level stays put while those edges move, so its depth changes by that edge's shift.", "With r²SCAN+rVV10, VASP also relaxed the states that are stable or nearly so in a larger supercell, of 128 atoms whose images lie 17.4 Å apart, and corrected them likewise. That changed their energies by +0.20 eV at 0, +0.05 eV at −1, +0.03 eV at −1 with the hole trapped and −0.15 eV at −2. Relaxations with four k-points were also run there, but one of them didn't finish, moved the far atoms too or let a carrier into a band, so these energies are the one k-point's. The results include those changes, while the structures and the relaxation that follows a capture are the first cell's. Any other charge takes the change of the nearest one that was repeated without a trapped carrier. Counting from the valence-band top, the first cell alone gave (0/−1) at 0.66 eV; (−1/−2) at 1.10 eV. Not all of that is settled. A still larger cell might move (0/−1) and (−1/−2) by up to as much again, either way.", "Where one more hole or electron leaves the structure and the other spins much as they were, the number of such carriers that are taken to move with their band edge grows by at most one, and beyond the stable charges it doesn't fall. ", "It isn't clear whether one of its orbitals shifts with a band edge from r²SCAN to HSE06, which leaves its donor level and its acceptor level unsettled.", "At a charge of −2, it has 4 Sb at 2.74 to 2.97 Å, where Al had 4 Sb at 2.67 Å, and lies 0.6 Å off the site. At a charge of −1, with one unpaired electron and 66% of the atoms' spin on three Sb, it has 4 Sb at 2.81 to 2.93 Å, where Al had 4 Sb at 2.67 Å, and lies 0.8 Å off the site. At a charge of 0, it has 4 Sb at 2.93 to 3.05 Å, where Al had 4 Sb at 2.67 Å, and lies 1.1 Å off the site, and 2 Sb atoms have moved 0.7 Å away from the defect's site.", "At a charge of −2 the defect can capture a hole from the valence-band top, which frees 0.90 eV. The atoms then move, by 7.4 amu^½ Å in mass-weighted distance, and give 0.18 eV to phonons, so the emission peaks at 0.72 eV. Of that relaxation, 0.03 eV is the correction for the cell's size, mostly for the ions' polarisation beyond it. The motion and its forces are only those within the cell. The two states' parabolas cross 0.70 eV up, which is the classical barrier to capture without light. Any error in HSE06's gap passes into these energies. With the atoms held, the captured hole's level lies near its band as the supercell's own run has that, which needn't be at the edge from which these energies count. So it may be mixed with that band's states, which would weaken the forces, and the phonons' energy, the Huang–Rhys factor and any emission's width aren't settled. In our tests of an earlier version of this method in GaN, emission peaks were 0.15 to 0.9 eV too low, or 4 to 26% of its gap. This capture's relaxation rests on one k-point in the first supercell, and has no usable check on more. ", "These numbers aren't settled, and are only for information. With the Fermi level at the valence-band top, the formation energy came out at 3.27 eV at a charge of +2 and 2.33 eV at 0. Counted from the valence-band top, the runs put the level (0/−1) at 0.50 eV.", "At a charge of +1, where it isn't stable, the last carriers may be the band's own, which only so small a cell holds near the defect.", "The chemical potentials rest on energies at 0 K in r²SCAN+rVV10, by our DFT code, of the elements, the host and any competing phases, each relaxed within its symmetry and searched for lower magnetic states in small cells. Those phases were picked from lists of known and predicted crystals by earlier calculations and learned potentials' estimates, so one may have been missed. Unmeasured cells that seem to be only the host with a little of the guest weren't counted."], "on HSE06": ["Our DFT code then relaxed the perfect cell and eight of the defect's structures in HSE06, on the same lattice but without dispersion forces. The perfect cell's atoms hardly moved. The valence-band top is the perfect cell's highest level, moved by HSE06's step from its k-point to the true top, and the gap of 1.8 eV is HSE06's by our DFT code.", "A carrier is widely spread in the hybrid. In so small a cell such a hole's exchange with itself and the size correction tend to make its level too deep, and it may really be shallow. The levels beside a charge of +1 aren't settled.", "A charge of +1 isn't counted, since its last carriers are probably the band's own, which only so small a cell holds near the defect.", "At each structure's end our DFT code searched for a lower electronic state, with the net spin free. The atoms were held in that search, so it can miss a state that is lower only once they have moved. For the states that count it found none more than 0.03 eV lower.", "At a charge of −2 the defect was also relaxed from the structure and spin that it has in DD-RSH-CAM, which gave no clearly lower state that it holds tightly.", "With r²SCAN+rVV10, VASP also relaxed the states that are stable or nearly so in a larger supercell, of 128 atoms whose images lie 17.4 Å apart, and corrected them likewise. That changed their energies by +0.20 eV at 0, +0.05 eV at −1 and −0.15 eV at −2. Relaxations with four k-points were also run there, but one of them didn't finish, moved the far atoms too or let a carrier into a band, so these energies are the one k-point's. HSE06 wasn't run in that cell, and its energies at those charges are given the same changes. A still larger cell might move a level by up to as much again, either way. Any other charge takes the change of the nearest one that was repeated without a trapped carrier. Where its own hole is spread and not trapped, that state takes the change of the one without it.", "Counting from the valence-band top, the study from r²SCAN+rVV10's energies, in the same gap, has (0/−1) at 0.50 eV; (−1/−2) at 0.90 eV. Not all of that study's levels are settled.", "At a charge of −2, it has 4 Sb at 2.79 to 2.82 Å, where Al had 4 Sb at 2.67 Å. At a charge of −1, with one unpaired electron and 54% of the atoms' spin on two Sb, it has 4 Sb at 2.82 to 2.89 Å, where Al had 4 Sb at 2.67 Å, and lies 0.6 Å off the site. At a charge of 0, it has 4 Sb at 2.96 to 3.04 Å, where Al had 4 Sb at 2.67 Å, and lies 1.1 Å off the site, and 2 Sb atoms have moved 0.7 Å away from the defect's site. At a charge of +1, with one unpaired electron and 61% of the atoms' spin on four Sb, it has 4 Sb at 2.99 to 3.12 Å, where Al had 4 Sb at 2.67 Å, and lies 1.0 Å off the site, and 2 Sb atoms have moved 0.8 Å away from the defect's site.", "At a charge of +2 it can rearrange, but the best such structure that was found misses being stable by 0.23 eV where it comes nearest: it has 4 Sb at 3.08 to 3.24 Å and 2 Al at 3.69 Å, where Al had 4 Sb at 2.67 Å, and lies 1.0 Å off the site, and 2 Sb atoms have moved 0.8 Å away from the defect's site.", "The defect's own relaxation in HSE06 gained 0.05 eV at +2, 0.02 eV at +1, 0.02 eV at 0, 0.01 eV at −1 and 0.06 eV at −2. At a charge of +1 a carrier has a wide orbital, which in so small a cell gains up to 0.08 eV too much by exchange with itself, so it may be bound that much less.", "The atoms then move, by 6.7 amu^½ Å in mass-weighted distance, and give 0.22 eV to phonons, so the emission peaks at 0.82 eV. By the forces that set off that motion, the phonons' mean energy is 24 meV. That makes the band 0.17 eV wide at half its height in the cold, and 0.26 eV at 300 K. The two states' parabolas cross 0.77 eV up, which is the classical barrier to capture without light. Any error in HSE06's gap passes into these energies. Stiff modes rule the phonons' mean energy, and far softer ones the atoms' motion, so that Huang–Rhys factor can't be trusted. This hybrid's light, as it's calculated here, wasn't checked against measurement. This capture's relaxation rests on one k-point in the first supercell, and has no usable check on more. ", "The search can miss holes that are trapped on separate anions, and the hybrid was given a further start for them only where its notes say so, on one choice of atoms. So a state with several holes may lie lower than any here, by some tenths of an eV or more, which would move or add levels on the valence band's side."], "on DD-RSH-CAM": ["Our DFT code then relaxed the perfect cell and eight of the defect's structures in DD-RSH-CAM, on the same lattice but without dispersion forces. The perfect cell's atoms hardly moved. The valence-band top is the perfect cell's highest level, moved by DD-RSH-CAM's step from its k-point to the true top, and the gap of 1.8 eV is DD-RSH-CAM's by our DFT code. DD-RSH-CAM's share of exact exchange falls from 100% at short range to 10% at long range, which is the inverse of the crystal's electronic permittivity, and is half way between at 0.4 Å.", "A carrier is widely spread in the hybrid. In so small a cell such a hole's exchange with itself and the size correction tend to make its level too deep, and it may really be shallow. The levels beside a charge of +1 aren't settled.", "A charge of +1 isn't counted, since its last carriers are probably the band's own, which only so small a cell holds near the defect.", "At each structure's end our DFT code searched for a lower electronic state, with the net spin free. The atoms were held in that search, so it can miss a state that is lower only once they have moved. For the states that count it found none more than 0.03 eV lower.", "At a charge of −2 the defect was also relaxed from the structure and spin that it has in HSE06, which gave no clearly lower state that it holds tightly.", "With r²SCAN+rVV10, VASP also relaxed the states that are stable or nearly so in a larger supercell, of 128 atoms whose images lie 17.4 Å apart, and corrected them likewise. That changed their energies by +0.20 eV at 0, +0.05 eV at −1 and −0.15 eV at −2. Relaxations with four k-points were also run there, but one of them didn't finish, moved the far atoms too or let a carrier into a band, so these energies are the one k-point's. DD-RSH-CAM wasn't run in that cell, and its energies at those charges are given the same changes. A still larger cell might move a level by up to as much again, either way. Any other charge takes the change of the nearest one that was repeated without a trapped carrier. Where its own hole is spread and not trapped, that state takes the change of the one without it.", "As the Fermi level rises through the gap, the defect's charge seems to go from +1 to 0, then −1, then −2. (+1/0) isn't settled, and came out 0.12 eV above the valence-band top and 1.67 eV below the conduction-band bottom. (0/−1) lies 0.44 eV above the valence-band top and 1.36 eV below the conduction-band bottom. (−1/−2) lies 0.81 eV above the valence-band top and 0.98 eV below the conduction-band bottom.", "Counting from the valence-band top, the study from r²SCAN+rVV10's energies, in HSE06's gap of 1.8 eV, has (0/−1) at 0.50 eV; (−1/−2) at 0.90 eV. That puts (0/−1) 1.25 eV and (−1/−2) 0.86 eV below HSE06's conduction-band bottom. Not all of that study's levels are settled.", "At a charge of −2, it has 4 Sb at 2.74 to 2.95 Å, where Al had 4 Sb at 2.67 Å, and lies 0.6 Å off the site. At a charge of −1, with one unpaired electron and 53% of the atoms' spin on two Sb, it has 4 Sb at 2.81 to 2.88 Å, where Al had 4 Sb at 2.67 Å, and lies 0.6 Å off the site. At a charge of 0, it has 4 Sb at 2.95 to 3.03 Å, where Al had 4 Sb at 2.67 Å, and lies 1.1 Å off the site, and 2 Sb atoms have moved 0.7 Å away from the defect's site. At a charge of +1, with one unpaired electron and 61% of the atoms' spin on four Sb, it has 4 Sb at 2.98 to 3.11 Å, where Al had 4 Sb at 2.67 Å, and lies 1.0 Å off the site, and 2 Sb atoms have moved 0.8 Å away from the defect's site.", "At a charge of +2 it can rearrange, but the best such structure that was found misses being stable by 0.17 eV where it comes nearest: it has 4 Sb at 3.06 to 3.19 Å and 2 Al at 3.63 Å, where Al had 4 Sb at 2.67 Å, and lies 1.1 Å off the site, and 2 Sb atoms have moved 0.7 to 0.8 Å away from the defect's site.", "The defect's own relaxation in DD-RSH-CAM gained 0.03 eV at +2, 0.01 eV at +1, 0.01 eV at 0, 0.00 eV at −1 and 0.01 eV at −2. At a charge of +1 a carrier has a wide orbital, which in so small a cell gains up to 0.16 eV too much by exchange with itself, so it may be bound that much less.", "At a charge of −1 the defect can capture an electron from the conduction-band bottom, which frees 0.98 eV. The atoms then move, by 6.9 amu^½ Å in mass-weighted distance, and give 0.16 eV to phonons, so the emission peaks at 0.82 eV. By the forces that set off that motion, the phonons' mean energy is 28 meV. That makes the band 0.16 eV wide at half its height in the cold, and 0.23 eV at 300 K. The two states' parabolas cross 1.0 eV up, which is the classical barrier to capture without light. Any error in DD-RSH-CAM's gap passes into these energies. Stiff modes rule the phonons' mean energy, and far softer ones the atoms' motion, so that Huang–Rhys factor can't be trusted. This hybrid's light, as it's calculated here, wasn't checked against measurement. This capture's relaxation rests on one k-point in the first supercell, and has no usable check on more. ", "The search can miss holes that are trapped on separate anions, and the hybrid was given a further start for them only where its notes say so, on one choice of atoms. So a state with several holes may lie lower than any here, by some tenths of an eV or more, which would move or add levels on the valence band's side."]}, "run_times": ["HSE06 single point, with a search for lower states, in our DFT code, 2 runs (54 atoms): 68 to 125 s each on 8 vCPUs (AMD EPYC, Intel Xeon).", "HSE06 relaxation, with a search for lower states, in our DFT code, 9 runs (54 atoms): 87 to 1,066 s each on 8 vCPUs (AMD EPYC, Intel Xeon).", "HSE06 band edges of the host in our DFT code (2 atoms): 5 s on 16 vCPUs (AMD EPYC).", "DD-RSH-CAM single point, with a search for lower states, in our DFT code, 2 runs (54 atoms): 82 to 146 s each on 8 vCPUs (AMD EPYC).", "DD-RSH-CAM relaxation, with a search for lower states, in our DFT code, 9 runs (54 atoms): 109 to 1,225 s each on 8 vCPUs (AMD EPYC, Intel Xeon).", "DD-RSH-CAM band edges of the host in our DFT code (2 atoms): 6 s on 16 vCPUs (AMD EPYC).", "HSE06 single point of a reference in our DFT code, 2 runs (1 atoms): 11 to 14 s each on 8 vCPUs (AMD EPYC).", "r²SCAN+rVV10 single point, with a search for lower states, in our DFT code, 4 runs (54 atoms): 44 to 211 s each on 8 vCPUs (Intel Xeon).", "r²SCAN+rVV10 single point of a reference in our DFT code, 2 runs (1 atoms): 4 to 7 s each on 8 vCPUs (Intel Xeon)."]}